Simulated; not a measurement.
{"formula": "BiTi2TaO8", "space_group": "C2/m", "property": "Bader charges", "method": {"name": "r²SCAN, with Bader's analysis of the density", "program": "our DFT code", "known_error": "In our tests on over 100 crystals, our DFT code's and VASP's mean charges of an element differed by 0.01 e in the median, and by about 0.3 e at most, in perchlorates, where our DFT code's match a calculation with all the electrons."}, "notes": ["Sites are numbered by element in the order of the structure's list, and are given only where an element's atoms differ by 0.05 e or more.", "A Bader charge is not an oxidation state: in a salt it's usually smaller, and in an alloy it also counts how the atoms share the space.", "Our own script averages the atoms' charges, and gives any maximum of the density on a bond between two like atoms of a non-metal or metalloid to those atoms.", "The values leave out spin–orbit coupling."], "structure": {"cell": {"a": 7.212, "b": 6.452, "c": 6.64, "beta": 96.25}, "sites": [["Bi", "2a", 0, 0, 0], ["Ti", "4i", 0.4474, 0, 0.7638], ["Ta", "2c", 0, 0, 0.5], ["O", "4i", 0.2749, 0, 0.5401], ["O", "4i", 0.3258, 0, 0.9872], ["O", "8j", -0.0022, 0.2131, 0.2819]], "relaxed_in": "r²SCAN", "starting_structure": "a calculated one from the Alexandria database"}, "values": {"mean_charges_e": {"Bi": 2.06, "Ti": 2.31, "Ta": 3.05, "O": -1.22}, "charges_of_unlike_sites_e": {"O1": -1.18, "O2": -1.19, "O3": -1.25}, "mean_basin_volumes_Å3": {"Bi": 17.1, "Ti": 7.7, "Ta": 9.0, "O": 14.0}}, "ground_state": {"method": "r²SCAN", "program": "our DFT code", "energy_above_hull_meV_per_atom": 114, "magnetic_order": "none"}, "notes_on_the_results": {"notes": ["The remaining notes are on the crystal's structure and ground state.", "Without spin–orbit coupling, a wide gap in r²SCAN of an oxide of Bi is typically within about 10% of the measured edge of absorption."]}, "run_times": {"this_property": ["Our DFT code, r²SCAN single point with Bader charges (12 atoms, 256 k-points): 22 s on 4 vCPUs (AMD EPYC)."]}}